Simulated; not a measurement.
{"formula": "Ba3Zn", "space_group": "Cmcm", "property": "relaxed structure and formation energy", "method": {"name": "r²SCAN+rVV10", "program": "dft"}, "notes": ["A learned potential took the relaxation's first steps, and DFT finished it. No distortion of lower symmetry was looked for, except any that an order of spins or orbitals brings, so the crystal may be unstable against one.", "The hull is built from a list of measured and predicted phases of these elements, in the same method. Most of those were relaxed by a learned potential and then loosely by DFT, which in a few left the potential's cell as it was.", "The states at the Fermi level are averaged over about 0.1 eV.", "A label such as Ba1 counts that element's sites, in the structure's order.", "The formation energy is relative to bcc Ba and hcp Zn.", "r²SCAN+rVV10 can give a metal moments that are too large, or that the real one lacks, and can choose the wrong order."], "values": {"formation_energy_eV_per_atom": -0.069, "energy_above_hull_meV_per_atom": 39, "cohesive_energy_eV_per_atom": 2.16, "band_gap_eV": 0.0, "states_at_fermi_level_per_eV_per_atom": 0.77, "unenhanced_sommerfeld_coefficient_mJ_per_K2_per_mol_of_atoms": 1.82, "density_g_per_cm3": 4.12, "volume_Å3_per_atom": 48.06, "magnetic_order": "ferromagnetic", "kind_of_order_is_decided_in_this_method": true, "net_moment_μB_per_formula_unit": 0.73, "dimensions_of_bonding": 3, "is_polar": false, "nearest_neighbours_Å": {"Ba–Zn": 3.48}, "neighbours": {"Ba1": "2 Zn at 3.48 Å (84° apart) and 8 Ba (4 at 4.38 and 4 at 4.45 Å)", "Ba2": "3 Zn (2 at 3.48 and 1 at 3.88 Å) and 8 Ba at 4.08 to 4.49 Å", "Zn": "8 Ba (6 at 3.48 and 2 at 3.88 Å)"}, "lowest_mixture_of_other_formulas": [{"formula": "Ba2Zn", "space_group": "I4/mmm", "share_of_atoms": 0.75, "formation_energy_eV_per_atom": -0.144, "structure_is_from": "the Materials Project"}, {"formula": "Ba", "share_of_atoms": 0.25}], "energy_above_that_mixture_meV_per_atom": 39}, "structure": {"cell": {"a": 4.661, "b": 14.726, "c": 11.202}, "sites": [["Ba", "4c", 0, 0.0733, 0.25], ["Ba", "8f", 0, 0.3565, 0.0678], ["Zn", "4c", 0, 0.7483, 0.25]], "relaxed_in": "r²SCAN+rVV10", "before_relaxation": {"source": "a calculated one from the Alexandria database", "space_group": "Cmcm", "cell": {"a": 4.501, "b": 15.17, "c": 11.7}, "sites": [["Ba", "4c", 0, 0.0863, 0.25], ["Ba", "8f", 0, 0.3603, 0.0726], ["Zn", "4c", 0, 0.757, 0.25]]}}, "notes_on_the_results": {"notes": ["Another structure of this formula, one from Alexandria in space group P4/mmm, lies 23 meV per atom below the crystal. That structure has a formation energy of −0.092 eV per atom and 47.5 Å³ per atom, and is listed with 4 atoms in its primitive cell. On its own mesh of k-points, that structure's gap is zero in r²SCAN+rVV10."], "on_the_method": {"known_error": "On compounds with a large volume per atom in our tests, it missed measured formation enthalpies by 0.06 eV per atom and volumes by 1.7% on average. Its competing phases and elements may have used any of our builds. Put on one zero, their energies agreed within 0.13 meV per atom in nine of ten, but about one magnetic run in fifty ended in another state."}}, "run_times": {"relaxation_and_ground_state": ["r²SCAN+rVV10 single point, 4 runs (8 atoms): from 8 s (96 k-points, light settings) to 2.0 min (96 k-points, spin-polarised, light settings) on 4 vCPUs (Intel Xeon), summing to 3.7 min.", "r²SCAN+rVV10 single point, 6 runs (spin-polarised, light settings): from 22 s (16 atoms, 48 k-points) to 65 s (32 atoms, 24 k-points) on 16 vCPUs, summing to 3.4 min.", "r²SCAN+rVV10 relaxation, 4 runs (spin-polarised): from 34 s (8 atoms, 120 k-points, 7 steps) to 80 s (16 atoms, 144 k-points, 4 steps) on 16 vCPUs (AMD EPYC), summing to 3.6 min.", "r²SCAN+rVV10 single point with band energies (8 atoms, 288 k-points, bands at 131 k-points, spin-polarised): 1.8 min on 16 vCPUs (Intel Xeon).", "Together these used 2.6 vCPU-hours."]}}